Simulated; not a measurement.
{"formula": "SrCu3Sn2", "space_group": "C2/m", "property": "optical response and colour of a metal", "method": {"name": "r²SCAN", "program": "dft", "known_error": "In our tests on 21 metals, its reflectance near 633 nm missed the measured one by 4 percentage points in the median, but by 19 to 28 in copper, TiN and AuAl₂, and in an earlier test by 38 in VN."}, "notes": ["The spectrum is that of independent particles, without local fields or spin–orbit coupling. The free electrons' damping isn't calculated, but taken as 0.1 eV. The transitions between bands are smeared by 0.1 eV, and their lifetimes, which would smooth peaks and dips, are left out.", "A reflectance is a flat surface's at normal incidence, and the colour is that of its mirror reflection in daylight. They and ε are means over polarisations. The film is free-standing and has that mean ε, and the sunlight is AM1.5G. The sphere is far smaller than the wavelength, and a value for a range is a mean over photon energy. The dip is the lowest clear local minimum from 390 to 750 nm, and its place is only rough.", "r²SCAN puts the filled d bands of Cu too high, so any transitions from them begin too low, in a true metal by some tenths of an eV.", "The lowest plasmon is taken as the first energy at which ε₁ rises through zero with an ε₂ under 2, or under 5 if that zero is sharp. The strongest peak of energy loss can lie far higher. Over 8 eV ε₁ often grazes zero, so the plasmon can be many eV wide, and another zero could have counted. Its energy hasn't been tested against measurement."], "structure": {"cell": {"a": 16.619, "b": 4.361, "c": 7.66, "beta": 114.78}, "sites": [["Sr", "4i", 0.1537, 0, 0.0902], ["Cu", "4i", 0.0057, 0, 0.6596], ["Cu", "4i", 0.3018, 0, 0.5323], ["Cu", "4i", 0.4177, 0, 0.3827], ["Sn", "4i", 0.1749, 0, 0.6482], ["Sn", "4i", 0.4704, 0, 0.7861]], "relaxed_in": "r²SCAN", "starting_structure": "a calculated one from the Alexandria database"}, "values": {"unscreened_plasma_energy_of_free_electrons_eV": 4.23, "least_unscreened_plasma_energy_over_polarisations_eV": 2.62, "polarisation_of_plasmon_and_onset": "in the direction in which the crystal conducts best", "lowest_plasmon_eV": 12.41, "interband_onset_eV": null, "reflectance_percent": {"450 nm": 48, "550 nm": 47, "633 nm": 49, "650 nm": 50}, "permittivity_at_633_nm": {"ε1": -0.15, "ε2": 14}, "dip_in_reflectance": {"wavelength_nm": 410, "reflectance_percent": 45}, "interband_ε2": {"0.5 eV": 54, "0.75 eV": 32, "1 eV": 24, "1.25 eV": 18, "1.5 eV": 16, "2 eV": 13, "3 eV": 12, "5 eV": 5.8}, "plasmonic_quality_−ε1/ε2_at_633_nm": 0.01, "colour_CIELAB": {"L*": 74, "a*": 0, "b*": 0, "C*": 0}, "sunlight_absorbed_by_an_opaque_piece_percent": 43, "daylight_through_a_10_nm_film_percent": 31, "width_of_hyperbolic_range_eV": 0.0, "absorption_of_a_small_sphere_in_water_um2_per_um3": {"400 to 700 nm": 19, "700 to 1350 nm": 6.9}, "mean_interband_ε2_from_800_to_2500_nm": 27}, "ground_state": {"method": "r²SCAN", "program": "dft", "energy_above_hull_meV_per_atom": 69, "magnetic_order": "none"}, "notes_on_the_results": {"notes": ["The free electrons' plasma energy is 4.23 eV (5.9 along b, 3.5 at 6° from a and 2.6 nearly perpendicular to the ab plane). The plasmon is given for light polarised in the direction in which the crystal conducts best. That polarisation's ε₁ first rises through zero at 2.33 eV, but with an ε₂ of 9.8 that is too damped to count as a plasmon. The lowest zero that is sharp, or has little loss, is the plasmon at 12.41 eV.", "For light polarised in the direction in which the crystal conducts best, the ε₂ of the transitions between bands is already over 1 at 0.3 eV, the lowest energy that is looked at, so no onset is given. A clear window, in which it stays under 1 just above the plasmon, is looked for only where the plasmon lies under 5 eV.", "At 633 nm, by axis, ε is −4.1 + 8.2i along b, −0.26 + 19i at 5° from c and 3.9 + 13i nearly perpendicular to the bc plane. Depending on the polarisation, the reflectance runs from 40 to 54%, a contrast of 15 points by the unrounded values.", "The absorption of a small sphere of it in water has no strong, clear peak between 0.5 and 5 eV, but rises to 92 μm² per μm³ by 5 eV. The sphere's plasmon needs ε₁ near −3.5 and a small ε₂.", "From 1.05 eV to 3.23 eV, ε₁ is negative for one polarisation and positive for another. But to count as hyperbolic it has to be larger in size than ε₂ in both, and no such range is 0.05 eV wide. Within that stretch it comes nearest at 2.00 eV, where ε is −3.1 + 7.9i along b and 4.5 + 12i nearly perpendicular to the bc plane."]}, "run_times": {"this_property": ["r²SCAN single point with independent-particle optics (12 atoms, 240 k-points, 60-point k-mesh for the optics, 179 bands, k·p interpolation between the k-points): 49 s on 16 vCPUs (Intel Xeon)."]}}